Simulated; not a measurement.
{"formula": "BaSc2Se4", "space_group": "Pnma", "property": "spin–orbit splittings at the band edges", "method": {"name": "r²SCAN with spin–orbit coupling", "program": "dft", "known_error": "In our tests on 11 semiconductors with no atom heavier than tellurium, r²SCAN's split-off energies were typically 5% under the measured ones (in Carrier and Wei, arXiv:cond-mat/0403409), while its gaps are usually too narrow, and its spin splittings have had only one test against measurement (Sakano et al., arXiv:1205.3005)."}, "notes": ["The bands, and so the gap, were made self-consistent with spin–orbit coupling, with no atom moved.", "The crystal has an inversion, which with time reversal keeps every level twofold, so no band's spins are split.", "The remaining notes are on the crystal's structure and ground state.", "The gap in r²SCAN+rVV10 is typically 20 to 30% too narrow, by our tests."], "caution": "Some of these results are doubtful; see the notes after them.", "values": {"r²SCAN_gap_without_the_coupling_eV": 1.28, "r²SCAN_gap_with_the_coupling_eV": 1.18, "valence_top_at": "Γ", "conduction_bottom_at": "Γ", "valence_spin_splitting_meV": 0, "valence_spin_splitting_coefficient_α_eV_Å": 0, "conduction_spin_splitting_meV": 0, "conduction_spin_splitting_coefficient_α_eV_Å": 0}, "structure": {"cell": {"a": 12.41, "b": 3.99, "c": 14.486}, "sites": [["Ba", "4c", 0.239, 0.25, 0.1679], ["Sc", "4c", 0.0604, 0.25, 0.3923], ["Sc", "4c", 0.0781, 0.25, 0.9015], ["Se", "4c", 0.0834, 0.25, 0.5748], ["Se", "4c", 0.2955, 0.25, 0.85], ["Se", "4c", 0.3797, 0.25, 0.5236], ["Se", "4c", 0.474, 0.25, 0.2837]], "relaxed_in": "r²SCAN+rVV10", "starting_structure": "a calculated one from the Alexandria database"}, "ground_state": {"method": "r²SCAN+rVV10", "program": "dft", "energy_above_hull_meV_per_atom": 0, "magnetic_order": "none"}, "notes_on_the_results": {"notes": ["Without the coupling, the valence edge at Γ has three levels within 167 meV. With it, the second pair of levels there lies 106 meV lower than the first, and the third 334 meV lower. The closest fit to one threefold level has a split-off energy of 257 meV. That doesn't count as a value, since without the coupling another level lies only 149 meV beyond them, and may be among those pairs.", "Without the coupling, the conduction edge isn't a threefold level that lies clear of the other bands, so it gets no split-off energy."]}, "run_times": {"this_property": ["r²SCAN single point (28 atoms, 12 k-points): 16 s on 4 vCPUs (AMD EPYC).", "r²SCAN single point (28 atoms, 56 k-points): 22 s on 16 vCPUs (Intel Xeon).", "r²SCAN single point with band energies (28 atoms, 12 k-points, bands at 45 k-points): 28 s on 16 vCPUs (AMD EPYC).", "r²SCAN single point with band energies (28 atoms, 12 k-points, bands at 4 k-points): 26 s on 4 vCPUs (AMD EPYC).", "r²SCAN+SOC single point with band energies (28 atoms, 12 k-points, with a search for the band edges over many further k-points): 84 s on 16 vCPUs (AMD EPYC).", "Together these used 39 vCPU-minutes."]}}